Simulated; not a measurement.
{"formula": "MoFe14Si", "space_group": "Cmmm", "property": "magnetocrystalline anisotropy and orbital moments", "method": {"name": "r²SCAN with spin–orbit coupling, in the projected form, by second variation, summed by tetrahedra, without the spins' canting", "program": "dft", "known_error": "On 20 ferromagnetic metals in our tests, given their measured structures and orders, it had the measured easy direction for 16 and the anisotropy constant within a factor of two for 10, but another order can reverse its sign. r²SCAN has no unique form for spins that can tilt. On 60 random magnets with small cells, in the DFT code but with smearing, older PAW data and coarser k-meshes, the spin–orbit part in its multicollinear form, which we trust less, differed from the projected form's by a median of 21%, and had the other sign for 6."}, "notes": ["The anisotropy field is 2K/M, the magnetic hardness is √(K/μ₀M²), and the bound on the energy product is for a coercivity as large as that field.", "The anisotropy is for 0 K, and includes the dipolar energy. We haven't tested the orbital moments against measurements.", "An element's sites are numbered as they come in the structure.", "The remaining notes are on the crystal's structure and ground state.", "r²SCAN puts the magnetic metals Cr, Fe and Co too low in energy beside many of their compounds, so one that has been made can seem unstable, most of all where that element is among its competing phases.", "r²SCAN can give a metal moments that are too large, or that the real one lacks, and can choose the wrong order."], "structure": {"cell": {"a": 5.762, "b": 8.115, "c": 8.115}, "sites": [["Mo", "2a", 0, 0, 0], ["Fe", "2c", 0.5, 0, 0.5], ["Fe", "2d", 0, 0, 0.5], ["Fe", "4e", 0.25, 0.25, 0], ["Fe", "4f", 0.25, 0.25, 0.5], ["Fe", "8n", 0, 0.2529, 0.2488], ["Fe", "8o", 0.2511, 0, 0.2551], ["Si", "2b", 0.5, 0, 0]], "relaxed_in": "r²SCAN", "starting_structure": "a calculated one from the Alexandria database"}, "values": {"anisotropy_constant_MJ_per_m3": 0.07, "anisotropy_energy_meV_per_magnetic_atom": 0.006, "easy_axis": "c", "hard_axis": "a", "direction_is_clear_of_the_k_point_error": true, "anisotropy_field_T": 0.084, "magnetic_hardness_parameter": 0.14, "bound_on_the_energy_product_kJ_per_m3": 135, "spin_magnetisation_T": 2.11, "orbital_moments_μB": {"spins along c": {"Mo": 0.018, "Fe1": 0.049, "Fe2": 0.049, "Fe3": 0.053, "Fe4": 0.051, "Fe5": 0.051, "Fe6": 0.052}, "spins along b": {"Mo": 0.002, "Fe1": 0.053, "Fe2": 0.05, "Fe3": 0.051, "Fe4": 0.05, "Fe5": 0.049, "Fe6": 0.052}}}, "ground_state": {"method": "r²SCAN", "program": "dft", "energy_above_hull_meV_per_atom": 59, "magnetic_order": "ferrimagnetic"}, "notes_on_the_results": {"notes": ["Spin–orbit coupling is added to the collinear state by second variation. In r²SCAN the spin moments within atomic spheres are Mo −0.59, Fe1 2.78, Fe2 2.69, Fe3 2.34, Fe4 2.80, Fe5 2.75, Fe6 2.59, Si −0.10 μB. The magnetic atoms are taken to be those of Fe1, Fe2, Fe3, Fe4, Fe5 and Fe6.", "The easiest direction is c. Spins along b cost 0.0060 meV per magnetic atom more, and along a, the hardest, 0.0224. The barrier between the first two is K = 0.070 MJ/m³, to within about 0.021 from the k-points and how they are summed.", "In meV per magnetic atom, the energy along b less that along c is made of +0.0108 from spin–orbit coupling in second variation with smearing, +0.0036 from removing the smearing and −0.0084 from the dipolar fields between the atoms (without a sample's shape). Half the change in each element's spin–orbit energy is Mo +0.0037, Fe +0.0069, Si −0.0003. That splits what two elements cause together equally between them, and would add up to the first part if second order were exact.", "Orbital moments are means over a site's atoms, projected on orthogonalised (Löwdin) atomic orbitals, in second variation, and positive where parallel to the atom's spin.", "The dipolar part is summed over the spin density of the run without spin–orbit coupling. It leaves out each atom's field on itself, taking an atom to be all the points that lie nearest to it.", "In its projected form, r²SCAN sees the spin density only along the direction that is being tested, so a tilt of the spins away from that direction has no exchange field. Symmetry lets the spins cant when they lie along some of these directions. The projected form leaves out the energy of that canting, which can exceed the whole anisotropy, and reverse its sign.", "The finest k-mesh has 2,048 points. The directions' energies are summed on it by tetrahedra, which have no smearing but converge more slowly with the k-mesh. The density, the spin and orbital moments and the elements' shares have a Gaussian smearing of 0.1 eV. The PAW data and the cutoff, of 561 eV, are the defaults of the DFT code."]}, "run_times": {"this_property": ["r²SCAN single point (16 atoms, 256 k-points, spin-polarised): 33 s on 8 vCPUs (Intel Xeon).", "NumPy and SciPy, dipolar sum over the spin density: 6 s on 8 vCPUs (Intel Xeon).", "r²SCAN single point with force-theorem magnetic anisotropy, continued from the converged state (16 atoms, 256 k-points, 2,048-point k-mesh for the non-self-consistent bands, spin-polarised): 5.7 min on 8 vCPUs (Intel Xeon).", "Together these used 51 vCPU-minutes."]}}